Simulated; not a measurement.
{"formula": "NaNdTiO4", "space_group": "P4/nmm", "property": "point defect", "of": {"defect": "Co on Ti's site"}, "method": {"name": "HSE06 supercell at one k-point, with the atoms held where r²SCAN left them after a search in PBEsol, and corrected for its size", "program": "VASP 6.6.1, with our DFT code for the band gap and the permittivities, and pydefect 0.10.1 for the correction", "known_error": "Twelve levels of V to Ni in five semiconductors, none an oxide or halide, lay 0.2 eV too near the valence band on average and up to 0.75."}, "notes": ["Charges from +3 to −3 were calculated, in a supercell of 112 atoms whose images lie 10.5 Å apart. There, at one mean-value k-point, away from Γ, VASP relaxed 37 defect structures with PBEsol, and then, with r²SCAN, the best at each charge that the defect held. A relaxation stops, often at its first step in the second functional, once it is predicted to gain under 4 meV more in the first or 8 meV in the second, and that gain is counted. One that runs out of steps may have up to 50 meV left. The size correction (after Kumagai and Oba) uses a static permittivity of 11 to 29 by axis.", "The remaining notes are on the crystal's structure and ground state.", "Nd is calculated as trivalent, with its 4f electrons held in the core, so their moment and levels are left out. Its PAW file is pslibrary's, regenerated with an added f projector that was set by agreement with VASP.", "The gap in r²SCAN is usually too narrow, but the 4f levels that are left out, above all Pr's and Tb's, can really lie inside a wide gap, and make the real one narrower still."], "caution": "Some of these results are doubtful; see the notes after them.", "structure": {"origin_choice": 2, "cell": {"a": 3.722, "c": 13.024}, "sites": [["Na", "2c", 0.25, 0.25, 0.0825], ["Nd", "2c", 0.25, 0.25, 0.3912], ["Ti", "2c", 0.25, 0.25, 0.773], ["O", "2c", 0.25, 0.25, 0.5704], ["O", "2c", 0.25, 0.25, 0.9071], ["O", "4f", 0.75, 0.25, 0.2645]], "relaxed_in": "r²SCAN", "starting_structure": "a calculated one from the Materials Project"}, "values": {"stable_charges": null, "transition_levels": null}, "ground_state": {"method": "r²SCAN", "program": "our DFT code", "energy_above_hull_meV_per_atom": 0, "magnetic_order_without_4f_moments": "none"}, "notes_on_the_results": {"notes": ["The perfect crystal gains by a distortion that a defect or a carrier set off in another calculation, so it is probably unstable at 0 K, and these numbers are for the undistorted form.", "VASP then ran HSE06 on six of the defect's structures and on the perfect cell, with the atoms held. Those are the states that were stable in r²SCAN or might become so, with any other spin that lay lowest in PBEsol but that neither of the two could hold, and the hybrid hasn't tested any other charge. The valence-band top is the perfect cell's highest level, moved by r²SCAN's step from its k-point to the true top, and the gap of 4.3 eV is HSE06's by our DFT code. The 4f electrons of Nd are held in the core, so any band edge, level or trapping that they would bring is left out.", "Its levels in HSE06 aren't settled, since not every run finished soundly.", "Counting from the valence-band top, the study from r²SCAN's energies, in the same gap, has (+2/+1) at 0.22 eV; (+1/0) at 1.23 eV; (0/−1) at 1.81 eV; (−1/−2) at 3.66 eV.", "These further numbers aren't settled. By HSE06's own states, at +2, 0, −1 and −2, (+2/0) lies 0.92 eV above the valence-band top, (0/−1) lies 1.09 eV above the valence-band top and (−1/−2) lies 0.96 eV below the conduction-band bottom."]}, "run_times": {"this_property": ["Our DFT code, r²SCAN single point (14 atoms, 50 k-points): 7 s on 4 vCPUs (AMD EPYC).", "Our DFT code, HSE06 single point with band energies (14 atoms, 36 k-points, bands at 1 k-point): 48 s on 16 vCPUs (AMD EPYC).", "Our DFT code, r²SCAN single point with band energies (14 atoms, 128 k-points, bands at 4 k-points): 8 s on 4 vCPUs (AMD EPYC).", "Our DFT code, r²SCAN DFPT Γ-point phonons, permittivity and Born charges with their ground state (14 atoms, 50 k-points, 144-point k-mesh for the field's response in a reduced basis, 288-point k-mesh for the sum of the electric susceptibility): 3.0 min on 16 vCPUs (AMD EPYC).", "pydefect, finite-size charge corrections, 44 runs: 2 to 4 s each on 4 vCPUs, summing to 2.0 min.", "Its runs, timed or not, include those on the perfect crystal, and the semilocal search for the defect's structures."]}}